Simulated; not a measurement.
{"material": "amorphous Ge₃₁Se₅₃Te₁₆", "nominal_atomic_percent": {"Ge": 31.0, "Se": 53.0, "Te": 16.0}, "how_its_cells_were_made": "A learned potential (a NEP) cooled 6 melts of about 100 atoms (starting temperature 1200 K) at 0.7 K/ps, under 0.3 GPa, and another, PET-MAD, annealed them. VASP, in r²SCAN+rVV10 without spin, then relaxed each glass's atoms and volume at 0 K. The melts were cooled under a load, which was chosen to bring six trial glasses near their measured densities. So fast a quench leaves more disorder than a real glass has, and the composition may really crystallise or unmix.", "cell": "Number 2 of 6. One cell's values scatter about the glass's.", "atoms_in_the_cell": {"Ge": 31, "Se": 53, "Te": 16}, "structure": {"method": "A learned potential's quench, last relaxed in r²SCAN+rVV10 by our DFT code.", "cubic_cell_side_angstrom": 14.701, "positions_angstrom": {"Ge": [[5.8, 0.29, 1.68], [2.98, 14.05, 10.88], [5.69, 2.52, 14.24], [14.05, 13.99, 12.97], [11.19, 2.14, 6.32], [9.18, 12.97, 1.92], [14.51, 1.28, 6.73], [3.62, 6.71, 3.46], [7.86, 0.11, 8.58], [9.0, 7.19, 5.9], [3.77, 4.74, 12.05], [10.82, 8.89, 8.42], [0.63, 6.33, 10.49], [4.44, 1.96, 8.79], [1.04, 11.09, 13.15], [9.77, 14.31, 5.35], [0.61, 11.15, 5.52], [2.85, 8.82, 0.03], [9.59, 5.47, 2.77], [6.36, 9.57, 14.03], [2.14, 3.44, 4.01], [8.88, 9.34, 11.49], [14.6, 9.08, 8.45], [6.9, 8.08, 2.85], [1.13, 11.08, 2.3], [12.52, 4.53, 12.17], [5.06, 12.27, 8.86], [8.93, 11.99, 13.76], [7.28, 9.42, 8.19], [12.23, 5.34, 1.14], [10.98, 2.09, 9.85]], "Se": [[5.72, 5.98, 12.73], [8.82, 5.01, 4.98], [5.31, 7.89, 4.6], [9.3, 10.56, 7.75], [13.2, 5.26, 10.04], [3.46, 3.28, 13.93], [3.7, 11.76, 10.74], [7.08, 13.41, 2.94], [5.62, 0.14, 14.01], [10.33, 7.78, 10.46], [1.58, 5.7, 12.56], [3.47, 6.79, 1.1], [5.42, 10.53, 7.24], [4.24, 4.45, 3.59], [6.59, 2.52, 1.77], [14.45, 6.95, 7.41], [9.53, 10.79, 1.03], [10.11, 11.37, 11.8], [3.95, 4.42, 9.75], [11.44, 6.99, 2.68], [14.53, 4.6, 1.26], [8.33, 8.28, 13.56], [9.5, 1.86, 4.68], [4.67, 0.94, 11.01], [11.6, 14.55, 6.86], [13.25, 3.08, 5.66], [6.89, 2.22, 8.32], [12.64, 10.41, 8.39], [10.66, 3.63, 1.68], [14.47, 13.03, 2.47], [6.6, 11.81, 13.3], [12.89, 1.04, 14.11], [9.77, 0.08, 10.08], [0.45, 8.7, 10.72], [7.91, 13.49, 6.53], [1.71, 7.25, 4.69], [9.51, 14.16, 14.56], [4.35, 8.86, 12.87], [2.52, 10.73, 4.16], [10.53, 3.27, 11.86], [5.87, 9.82, 1.62], [7.34, 7.13, 7.59], [1.73, 14.23, 8.83], [11.18, 7.16, 6.84], [10.74, 12.94, 3.69], [10.34, 3.5, 8.09], [1.47, 10.69, 7.68], [6.74, 9.44, 10.47], [1.73, 5.91, 8.45], [7.01, 13.06, 9.93], [0.6, 8.72, 14.02], [13.59, 11.95, 14.07], [2.77, 11.22, 0.54]], "Te": [[14.36, 3.04, 13.45], [0.23, 5.33, 3.91], [13.38, 13.71, 10.45], [0.52, 13.74, 4.82], [1.75, 1.65, 2.13], [7.1, 3.85, 12.52], [11.89, 6.56, 13.6], [2.22, 2.54, 6.41], [13.25, 9.85, 4.71], [1.89, 14.45, 13.22], [3.6, 14.55, 3.06], [14.16, 9.13, 2.06], [3.84, 14.04, 7.34], [7.46, 6.04, 1.37], [13.61, 1.67, 9.8], [8.88, 9.12, 4.16]]}}, "density": {"method": "The volume that VASP's r²SCAN+rVV10 gave after the learned potential's quench.", "known_error": "It was about 4% under the measured density in 32 chalcogenide glasses and films.", "g_per_cm3": 4.43}, "thermal_conductivity": {"method": "Calculated by the harmonic theory of Allen and Feldman, in r²SCAN+rVV10 without spin, by our plane-wave PAW DFT code. That relaxed the cell's atoms again at its volume, to 0.003 eV/Å, and found its force constants by perturbation theory, at 300 eV and Γ. They were interpolated to 4×4×4 wavevectors, with the long-ranged forces of the Born charges. A mode's diffusivity sums its couplings to the others by the heat flux, and we gave that sum's delta function a Gaussian's standard deviation of 0.38 meV, which is four spacings of the lower half of the modes. The modes have Bose–Einstein statistics, and the structure is frozen at every temperature. Anharmonicity, the long free paths of sound waves, any electrons' heat and a film's interfaces are left out.", "known_error": "It usually reads low, and it failed its check on changes. For about 35 chalcogenide glasses and films at room temperature, it gave a median of about 0.75 of the measured value, and 0.6 to 1.15 for eight in ten. Most bulk selenides read about 0.7, as did Ge₂Sb₂Te₅, the best-measured film, while one laboratory's films and two Te-rich glasses mostly read high. It followed the changes among bulk Ge–Ga–Se glasses, but among like tellurides it did worse than assuming none. Other temperatures are unchecked, and many such glasses soften or crystallise below 600 K.", "at_300_k_w_per_m_k": 0.147, "along_x_y_and_z_at_300_k_w_per_m_k": [0.138, 0.13, 0.174], "by_temperature_w_per_m_k": {"100 K": 0.131, "150 K": 0.14, "200 K": 0.144, "250 K": 0.146, "300 K": 0.147, "400 K": 0.149, "500 K": 0.149, "600 K": 0.15}}, "dielectric_response": {"method": "Perturbation theory in r²SCAN+rVV10 by our DFT code, on one shifted k-point, with the ions' part from the harmonic modes at Γ. One soft mode can dominate that part in a cell.", "known_error": "These weren't checked against measurements, and defect levels in a quenched cell's gap can inflate them. In 99 chalcogenide cells the electronic constant was a median 6% above that of a method in VASP, and the static one 9%.", "electronic_dielectric_constant": 7.76, "static_dielectric_constant": 14.9, "mean_born_charges_e": {"Ge": 2.43, "Se": -1.26, "Te": -0.53}}, "run_times": ["r²SCAN+rVV10 relaxation, perturbation theory with a field and Allen–Feldman sums in our DFT code (100 atoms): 1,151 s on 16 vCPUs (AMD EPYC)."]}